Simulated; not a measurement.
{"formula": "Sc2NiAl8", "space_group": "P4/mmm", "property": "Bader charges", "method": {"name": "r²SCAN, with Bader's analysis of the density", "program": "our DFT code", "known_error": "In our tests on over 100 crystals, our DFT code's and VASP's mean charges of an element differed by 0.01 e in the median, and by about 0.3 e at most, in perchlorates, where our DFT code's match a calculation with all the electrons."}, "notes": ["Sites are numbered by element in the order of the structure's list, and are given only where an element's atoms differ by 0.05 e or more.", "A Bader charge is not an oxidation state: in a salt it's usually smaller, and in an alloy it also counts how the atoms share the space.", "Our own script averages the atoms' charges, and gives any maximum of the density on a bond between two like atoms of a non-metal or metalloid to those atoms.", "Electrons between the atoms, as in an electride, count as an atom's unless the density has a maximum there."], "values": {"mean_charges_e": {"Sc": 1.28, "Ni": -3.71, "Al": 0.14}, "charges_of_unlike_sites_e": {"Al1": -0.44, "Al2": -0.45, "Al3": 0.74}, "mean_basin_volumes_Å3": {"Sc": 11.4, "Ni": 29.1, "Al": 16.1}}, "structure": {"cell": {"a": 4.111, "c": 10.694}, "sites": [["Sc", "2g", 0, 0, 0.311], ["Ni", "1a", 0, 0, 0], ["Al", "2e", 0, 0.5, 0.5], ["Al", "2h", 0.5, 0.5, 0.3071], ["Al", "4i", 0, 0.5, 0.1233]], "relaxed_in": "r²SCAN", "starting_structure": "a calculated one from the Alexandria database"}, "ground_state": {"method": "r²SCAN", "program": "our DFT code", "energy_above_hull_meV_per_atom": 4, "magnetic_order": "none"}, "run_times": {"this_property": ["Our DFT code, r²SCAN single point with Bader charges (11 atoms, 486 k-points): 27 s on 4 vCPUs (AMD EPYC)."]}}